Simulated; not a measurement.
{"formula": "Y2MgZn", "space_group": "P4/mmm", "property": "relaxed structure and formation energy", "method": {"name": "r²SCAN", "program": "dft", "known_error": "On alloys and other crystals with few anions or none in our tests, it missed measured formation enthalpies by 0.05 eV per atom and volumes by 1.5% on average. Its competing phases and elements may have used any of our builds. Put on one zero, their energies agreed within 0.13 meV per atom in nine of ten, but about one magnetic run in fifty ended in another state."}, "notes": ["A learned potential took the relaxation's first steps, and DFT finished it. No distortion of lower symmetry was looked for, except any that an order of spins or orbitals brings, so the crystal may be unstable against one.", "The hull is built from a list of measured and predicted phases of these elements, in the same method. Most of those were relaxed by a learned potential and then loosely by DFT, which in a few left the potential's cell as it was.", "In our tests the cohesive energies of 22 transition metals missed by 0.4 eV per atom on average, and a compound carries its elements' errors in proportion.", "The states at the Fermi level are averaged over about 0.1 eV.", "The formation energy is relative to hcp Y (ferromagnetic in r²SCAN, unlike the real metal; the moments lower that metal by about 40 meV per Y atom), hcp Mg and hcp Zn."], "caution": "Some of these results are doubtful; see the notes after them.", "values": {"formation_energy_eV_per_atom": -0.208, "energy_above_hull_meV_per_atom": 41, "cohesive_energy_eV_per_atom": 3.06, "band_gap_eV": 0.0, "states_at_fermi_level_per_eV_per_atom": 0.89, "unenhanced_sommerfeld_coefficient_mJ_per_K2_per_mol_of_atoms": 2.11, "density_g_per_cm3": 4.45, "volume_Å3_per_atom": 24.95, "magnetic_order": "ferromagnetic", "kind_of_order_is_decided_in_this_method": false, "net_moment_μB_per_formula_unit": 0.45, "dimensions_of_bonding": 3, "is_polar": false, "nearest_neighbours_Å": {"Y–Mg": 3.19, "Y–Zn": 3.19}, "neighbours": {"Y": "4 Mg at 3.19 Å, 4 Zn at 3.19 Å and 6 Y (4 at 3.65 and 2 at 3.74 Å)", "Mg": "8 Y at 3.19 Å", "Zn": "8 Y at 3.19 Å"}, "shortest_distances_of_other_pairs_Å": {"Mg–Zn": 3.65, "Mg–Mg": 3.74, "Zn–Zn": 3.74}, "lowest_mixture_of_other_formulas": [{"formula": "Y2Zn", "space_group": "Pnma", "share_of_atoms": 0.375, "formation_energy_eV_per_atom": -0.273, "structure_is_from": "OQMD"}, {"formula": "YMgZn", "space_group": "P-62m", "share_of_atoms": 0.375, "formation_energy_eV_per_atom": -0.317, "structure_is_from": "the Materials Project"}, {"formula": "YMg", "space_group": "Pm-3m", "share_of_atoms": 0.25, "formation_energy_eV_per_atom": -0.112, "structure_is_from": "the Materials Project"}], "energy_above_that_mixture_meV_per_atom": 41}, "structure": {"cell": {"a": 5.167, "c": 3.739}, "sites": [["Y", "2e", 0, 0.5, 0.5], ["Mg", "1a", 0, 0, 0], ["Zn", "1c", 0.5, 0.5, 0]], "relaxed_in": "r²SCAN", "before_relaxation": {"source": "a calculated one from the Alexandria database", "space_group": "P4/mmm", "cell": {"a": 5.172, "c": 3.737}, "sites": [["Y", "2e", 0, 0.5, 0.5], ["Mg", "1a", 0, 0, 0], ["Zn", "1c", 0.5, 0.5, 0]]}}, "notes_on_the_results": {"notes": ["Another structure of this formula, one from Alexandria in space group P4/mmm too but with its atoms arranged differently, lies 36 meV per atom below the crystal. That structure has a formation energy of −0.244 eV per atom and 25.2 Å³ per atom, and is listed with 4 atoms in its primitive cell. On its own mesh of k-points, that structure's gap is zero in r²SCAN.", "The magnetic order is undecided, since the lowest states are too close to rank with confidence. DFT often gives a metal weak moments that the real one lacks, so this one's may not be real."]}, "run_times": {"relaxation_and_ground_state": ["The learned potential PET-MAD, first guess at the structure, which DFT may not use (4 atoms): 11 s on 4 vCPUs (AMD EPYC).", "r²SCAN single point, 10 runs: from 4 s (4 atoms, 300 k-points, light settings) to 15 s (4 atoms, 90 k-points, spin-polarised) on 4 vCPUs (Intel Xeon), summing to 92 s.", "r²SCAN relaxation (4 atoms, 350 k-points, spin-polarised, 5 steps): 23 s on 4 vCPUs (Intel Xeon).", "r²SCAN relaxation, 2 runs (4 atoms, 2,106 k-points): 11 s (5 steps) and 33 s (spin-polarised, 4 steps) on 16 vCPUs (Intel Xeon).", "r²SCAN single point with band energies (4 atoms, 2,106 k-points, bands at 213 k-points, spin-polarised): 12 s on 16 vCPUs (Intel Xeon).", "Together these used 23 vCPU-minutes."]}}